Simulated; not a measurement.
{"formula": "Nb5As3", "space_group": "Pnma", "property": "relaxed structure and formation energy", "method": {"name": "r²SCAN", "program": "dft", "known_error": "On compounds other than oxides and halides in our tests, it missed measured formation enthalpies by 0.06 eV per atom and volumes by 1.6% on average. Its competing phases and elements may have used any of our builds. Put on one zero, their energies agreed within 0.13 meV per atom in nine of ten, but about one magnetic run in fifty ended in another state."}, "notes": ["A learned potential took the relaxation's first steps, and DFT finished it. No distortion of lower symmetry was looked for, except any that an order of spins or orbitals brings, so the crystal may be unstable against one.", "The hull is built from a list of measured and predicted phases of these elements, in the same method. Most of those were relaxed by a learned potential and then loosely by DFT, which in a few left the potential's cell as it was.", "In our tests the cohesive energies of 22 transition metals missed by 0.4 eV per atom on average, and a compound carries its elements' errors in proportion.", "The states at the Fermi level are averaged over about 0.1 eV.", "A label such as Nb1 counts that element's sites, in the structure's order.", "The formation energy is relative to bcc Nb and black As (not its usual form)."], "caution": "Some of these results are doubtful; see the notes after them.", "structure": {"cell": {"a": 26.176, "b": 3.531, "c": 11.822}, "sites": [["Nb", "4c", 0.0015, 0.25, 0.1049], ["Nb", "4c", 0.0325, 0.25, 0.4164], ["Nb", "4c", 0.0462, 0.25, 0.6967], ["Nb", "4c", 0.1512, 0.25, 0.5542], ["Nb", "4c", 0.1767, 0.25, 0.9601], ["Nb", "4c", 0.2392, 0.25, 0.3439], ["Nb", "4c", 0.2756, 0.25, 0.6177], ["Nb", "4c", 0.3633, 0.25, 0.8525], ["Nb", "4c", 0.3766, 0.25, 0.2886], ["Nb", "4c", 0.3974, 0.25, 0.5671], ["As", "4c", 0.0726, 0.25, 0.9193], ["As", "4c", 0.1571, 0.25, 0.1918], ["As", "4c", 0.1976, 0.25, 0.7457], ["As", "4c", 0.2796, 0.25, 0.0019], ["As", "4c", 0.4236, 0.25, 0.0513], ["As", "4c", 0.4511, 0.25, 0.7487]], "relaxed_in": "r²SCAN", "before_relaxation": {"source": "a measured one from the Crystallography Open Database", "space_group": "Pnma", "cell": {"a": 26.07, "b": 3.52, "c": 11.787}, "sites": [["Nb", "4c", 0.0016, 0.25, 0.1056], ["Nb", "4c", 0.0332, 0.25, 0.4159], ["Nb", "4c", 0.0461, 0.25, 0.6972], ["Nb", "4c", 0.151, 0.25, 0.5557], ["Nb", "4c", 0.1768, 0.25, 0.9604], ["Nb", "4c", 0.2387, 0.25, 0.3452], ["Nb", "4c", 0.2752, 0.25, 0.6192], ["Nb", "4c", 0.3632, 0.25, 0.8523], ["Nb", "4c", 0.3764, 0.25, 0.2888], ["Nb", "4c", 0.3973, 0.25, 0.5682], ["As", "4c", 0.0721, 0.25, 0.9189], ["As", "4c", 0.1567, 0.25, 0.1926], ["As", "4c", 0.1978, 0.25, 0.7462], ["As", "4c", 0.2799, 0.25, 0.0033], ["As", "4c", 0.4237, 0.25, 0.0525], ["As", "4c", 0.4515, 0.25, 0.7491]]}}, "values": {"formation_energy_eV_per_atom": -0.674, "energy_above_hull_meV_per_atom": 4, "cohesive_energy_eV_per_atom": 5.77, "band_gap_eV": 0.0, "states_at_fermi_level_per_eV_per_atom": 0.52, "unenhanced_sommerfeld_coefficient_mJ_per_K2_per_mol_of_atoms": 1.23, "density_g_per_cm3": 8.38, "volume_Å3_per_atom": 17.07, "magnetic_order": "none", "dimensions_of_bonding": 3, "is_polar": false, "nearest_neighbours_Å": {"Nb–As": 2.54}, "neighbours": {"Nb1, Nb2 and Nb8": "5 As at 2.61 to 2.88 Å and 10 Nb at 2.99 to 3.60 Å", "Nb3": "4 As (1 at 2.57, 2 at 2.59 and 1 at 2.72 Å) and 10 Nb at 2.89 to 3.53 Å", "Nb4": "5 As (1 at 2.57, 2 at 2.60 and 2 at 2.64 Å) and 10 Nb at 2.99 to 3.53 Å", "Nb5": "4 As at 2.59 to 2.79 Å and 10 Nb (8 at 2.85 to 3.14 and 2 at 3.53 Å)", "Nb6": "5 As (2 at 2.62, 2 at 2.68 and 1 at 2.80 Å) and 10 Nb at 3.14 to 3.53 Å", "Nb7": "5 As (1 at 2.54, 2 at 2.64 and 2 at 2.66 Å) and 10 Nb (2 at 2.85 and 8 at 3.23 to 3.60 Å)", "Nb9": "5 As (2 at 2.67, 2 at 2.70 and 1 at 3.06 Å) and 10 Nb at 2.89 to 3.53 Å", "Nb10": "5 As (1 at 2.57, 2 at 2.61 and 2 at 2.71 Å) and 10 Nb at 2.91 to 3.53 Å", "As1": "9 Nb at 2.61 to 2.88 Å", "As2": "8 Nb at 2.64 to 2.80 Å", "As3": "7 Nb at 2.54 to 2.68 Å", "As4": "8 Nb at 2.60 to 2.81 Å", "As5": "9 Nb at 2.59 to 3.06 Å", "As6": "7 Nb at 2.57 to 2.75 Å"}, "lowest_mixture_of_other_formulas": [{"formula": "Nb2As", "space_group": "Pnnm", "share_of_atoms": 0.75, "formation_energy_eV_per_atom": -0.64, "structure_is_by_analogy": true}, {"formula": "NbAs", "space_group": "I4_1md", "share_of_atoms": 0.25, "formation_energy_eV_per_atom": -0.792, "structure_is_from": "the Materials Project"}], "energy_above_that_mixture_meV_per_atom": 4}, "measured": ["Measured at an unlisted temperature: a = 26.070 Å, b = 3.520 Å and c = 11.787 Å (Laohavanich et al., Acta Crystallographica B 37, 227, 1981; COD 2106541). The relaxed volume is 1.0% larger. In the measured cell, the relaxed fractional coordinates put every atom within 0.03 Å of its measured place.", "Measured: density 8.46 g/cm³ (Hf5As3 type, X-ray density, X-ray diffraction).", "Measured: volume 16.90 Å³/atom (diffraction)."], "notes_on_the_results": {"notes": ["Through its 4 to 5 As, each Nb shares a face with 0 to 1 Nb, edges with 7 to 11 Nb, and corners with 11 to 18 Nb (Nb–As–Nb 84 to 145°).", "Learned potentials relaxed some other structures of this formula and put them higher, and DFT didn't calculate them, so one may still be lower.", "The relaxed crystal is itself among the listed phases, one from the Materials Project, and the Materials Project or the COD lists a sample in its space group.", "No lower state came from starting with parallel or opposed spins."]}, "run_times": {"relaxation_and_ground_state": ["The learned potential PET-MAD, first guess at the structure, which DFT may not use (64 atoms): 12 s on 4 vCPUs (Intel Xeon).", "r²SCAN single point, 16 runs: from 23 s (64 atoms, 28 k-points, light settings) to 2.0 min (128 atoms, 16 k-points, spin-polarised, light settings) on 16 vCPUs, summing to 18 min.", "r²SCAN relaxation (64 atoms, 48 k-points, 6 steps): 95 s on 16 vCPUs (AMD EPYC).", "r²SCAN single point with band energies (64 atoms, 48 k-points, bands at 69 k-points): 4.4 min on 16 vCPUs (Intel Xeon).", "Together these used 6.3 vCPU-hours."]}}